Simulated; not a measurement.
{"material": "amorphous Si₄₇C₂₄H₂₀N₉ at 2.369 g/cm³", "family": "covalent amorphous films", "design": {"base": "Si", "second": "C", "second_percent": 24, "third": "H", "third_percent": 20, "fourth": "N", "fourth_percent": 9, "packing": 97}, "nominal_atomic_percent": {"C": 24.0, "H": 20.0, "N": 9.0, "Si": 47.0}, "method": "One cell of this glass, which learned potentials quenched from the melt and DFT then relaxed. One cell's values scatter about the glass's. Springs hindered gas molecules from forming while it was hot, and where there is Si they also hinder any O from bonding to C or H. The density is an input. So fast a quench leaves far more dangling bonds than a real film has, and the composition may really crystallise or unmix. VASP then calculated the cells in r²SCAN+rVV10 at one k-point, without spin. A cell counts as relaxed if no force is over 0.15 eV/Å. A learned potential proposes how the ions follow a strain or a field, and directions in which it slides are pinned. That can leave one cell's modulus a fifth too high. The moduli are Voigt's averages, an upper bound. Neighbours are counted within 0.4 Å of the sum of their covalent radii but not across four-membered rings, and their means are over the atoms other than hydrogen. The mean bond length averages each kind of bond's median, and leaves out bonds to hydrogen. The formation energy is from the elements' crystals and molecules, whose runs had their own cutoff and k-meshes, with no correction. The electrons' responses are plain r²SCAN's. The spectrum is of independent electrons on a finer mesh, with the empty bands raised by HSE06's shift. The index is at 633 nm, from ε∞ in a finite field, with that spectrum's dispersion. A defect's absorption can pull a cell's index below √ε∞.", "check_against_measurements": {"summary": "Against measurements on deposited films, at their measured densities, this method's mean error, and its root-mean-square error in a change, were: Young's modulus 15% high and 31% (9 cases, and 4 with no value); index 31% high and 76% (10 cases, and 7 with no value); dielectric constant κ 4% low and 23% (13 cases, and 1 with no value). Over amorphous materials of all sorts, they were 1% high and 2% for 50 bond lengths, and 1% high and 13% for 53 coordination numbers. The index did no better than predicting no change. No formation energy or thermal conductivity was compared.", "properties": {"Young's modulus": {"bar": "missed, with an error in a change of 31%, against a bar of 22% and 143% for predicting no change", "least_change_taken_as_resolved": "37%"}, "dielectric constant κ": {"bar": "missed, with an error in a change of 23%, against a bar of 15% and 40% for predicting no change", "least_change_taken_as_resolved": "27%"}, "mean bond length": {"bar": "missed, with an error in a change of 2.7% among films, against a bar of 2% and 22% for predicting no change", "least_change_taken_as_resolved": "4%"}, "mean coordination number": {"bar": "missed, with an error in a change of 13% (15% among films), against a bar of 10% and 69% for predicting no change", "least_change_taken_as_resolved": "17%"}}, "failed": {"refractive index": "an error in a change of 76%, against a bar of 3.5% and 18% for predicting no change"}}, "atoms_in_the_cell": {"C": 28, "H": 23, "N": 11, "Si": 55}, "density_g_per_cm3": 2.369, "youngs_modulus_gpa": 140.596, "mean_coordination": 3.83, "mean_bond_length_angstrom": 1.953, "formation_energy_ev_per_atom": -0.006, "pressure_gpa": -2.926, "static_dielectric_constant": 11.219, "refractive_index": 2.668, "bulk_modulus_gpa": 80.083, "shear_modulus_gpa": 58.223, "electronic_dielectric_constant": 7.595, "hse06_gap_between_levels_at_gamma_ev": 0.688, "failures": [], "structure_from_the_learned_potential": {"cubic_cell_side_angstrom": 11.3, "positions_angstrom": {"C": [[2.657, 8.538, 1.627], [6.395, 1.559, 1.609], [2.998, 10.451, 5.518], [0.027, 0.296, 4.35], [6.047, 0.826, 9.451], [4.564, 9.722, 8.036], [2.512, 1.98, 5.077], [5.046, 5.154, 10.248], [9.701, 4.725, 6.168], [3.886, 3.149, 2.664], [10.856, 2.909, 3.724], [1.439, 9.882, 8.144], [8.819, 2.102, 7.927], [0.443, 2.571, 6.704], [7.694, 9.661, 8.692], [3.699, 2.064, 11.206], [3.115, 7.661, 9.814], [7.291, 4.813, 8.085], [7.581, 6.883, 10.318], [8.678, 7.335, 7.359], [2.683, 0.309, 2.439], [8.818, 7.575, 4.397], [9.16, 10.552, 6.537], [3.1, 1.058, 8.149], [5.282, 0.785, 4.169], [5.157, 10.577, 1.144], [5.03, 3.415, 8.06], [2.848, 5.438, 0.686]], "H": [[6.388, 3.407, 3.667], [6.628, 5.427, 1.18], [1.156, 5.184, 5.926], [1.489, 5.368, 3.836], [4.625, 9.339, 3.333], [4.178, 7.701, 6.119], [10.331, 7.018, 10.939], [11.277, 2.92, 9.203], [8.916, 11.164, 1.008], [3.737, 4.481, 5.11], [8.93, 9.156, 11.05], [9.743, 4.478, 8.88], [11.11, 4.831, 1.745], [8.016, 3.826, 1.64], [1.751, 5.404, 0.691], [0.114, 5.116, 10.242], [4.299, 5.817, 3.043], [5.469, 5.353, 6.009], [9.293, 4.88, 11.199], [8.808, 6.657, 1.436], [6.161, 7.622, 3.61], [8.452, 4.3, 3.847], [6.736, 3.362, 5.808]], "N": [[0.996, 0.769, 10.396], [5.088, 7.481, 0.684], [1.211, 2.614, 1.295], [6.597, 8.75, 5.931], [3.156, 10.578, 10.637], [7.235, 3.09, 10.44], [2.418, 4.109, 9.426], [1.89, 4.576, 3.33], [7.302, 9.998, 3.27], [8.895, 1.92, 5.032], [5.684, 7.126, 8.142]], "Si": [[6.098, 11.164, 2.668], [9.259, 1.129, 0.112], [3.385, 4.295, 7.933], [7.651, 8.783, 10.372], [10.72, 1.837, 8.054], [0.504, 3.715, 2.421], [2.328, 2.34, 6.948], [5.538, 2.364, 3.063], [3.033, 10.62, 7.336], [9.111, 6.507, 5.811], [10.383, 7.869, 8.16], [6.171, 10.68, 8.273], [8.866, 4.015, 7.769], [7.342, 6.587, 8.476], [6.098, 4.262, 6.79], [2.861, 2.006, 1.592], [6.102, 6.228, 0.048], [2.189, 8.96, 4.933], [6.007, 0.707, 6.1], [7.173, 8.475, 4.27], [5.34, 0.953, 0.098], [8.293, 1.017, 6.389], [10.589, 10.184, 5.323], [4.062, 9.321, 9.772], [3.528, 4.114, 10.775], [0.258, 11.196, 9.017], [8.002, 9.046, 6.922], [3.412, 0.437, 4.309], [0.643, 1.901, 4.969], [3.649, 8.194, 3.245], [4.93, 1.61, 8.018], [0.645, 8.866, 6.693], [1.076, 8.869, 2.744], [9.829, 1.216, 3.721], [0.188, 4.44, 6.774], [7.677, 2.646, 0.818], [7.804, 1.651, 9.546], [0.841, 11.162, 2.628], [5.649, 9.094, 0.127], [6.221, 4.033, 9.392], [9.411, 3.571, 4.702], [10.119, 8.611, 3.603], [0.261, 1.208, 0.628], [3.348, 7.266, 0.38], [3.408, 4.898, 2.318], [4.284, 6.363, 8.911], [0.758, 4.432, 9.109], [1.374, 8.4, 9.372], [3.323, 10.306, 1.157], [8.906, 10.452, 2.786], [9.072, 6.337, 0.008], [9.547, 10.101, 8.442], [5.221, 8.323, 6.952], [2.714, 0.87, 10.051], [3.047, 3.478, 4.277]]}}, "structure_relaxed_by_dft": {"cubic_cell_side_angstrom": 11.3, "positions_angstrom": {"C": [[2.637, 8.545, 1.623], [6.421, 1.55, 1.6], [2.975, 10.467, 5.515], [0.025, 0.292, 4.332], [6.092, 0.857, 9.425], [4.571, 9.73, 8.042], [2.522, 1.973, 5.081], [5.017, 5.177, 10.237], [9.721, 4.717, 6.149], [3.917, 3.146, 2.666], [10.86, 2.901, 3.687], [1.453, 9.901, 8.164], [8.829, 2.116, 7.882], [0.443, 2.555, 6.703], [7.705, 9.669, 8.678], [3.723, 2.084, 11.192], [3.112, 7.688, 9.839], [7.293, 4.822, 8.079], [7.572, 6.881, 10.33], [8.657, 7.341, 7.362], [2.699, 0.321, 2.44], [8.792, 7.573, 4.404], [9.187, 10.556, 6.519], [3.133, 1.083, 8.152], [5.305, 0.79, 4.181], [5.168, 10.577, 1.151], [5.008, 3.462, 8.009], [2.86, 5.438, 0.7]], "H": [[6.423, 3.409, 3.665], [6.609, 5.396, 1.177], [1.166, 5.187, 5.924], [1.514, 5.356, 3.862], [4.506, 9.402, 3.401], [4.149, 7.698, 6.13], [10.331, 7.036, 10.922], [11.248, 2.889, 9.226], [8.693, 10.678, 1.19], [3.785, 4.454, 5.119], [8.975, 9.144, 11.004], [9.766, 4.446, 8.853], [11.16, 4.871, 1.726], [8.011, 3.834, 1.633], [1.761, 5.407, 0.715], [0.105, 5.071, 10.266], [4.324, 5.821, 3.065], [5.482, 5.426, 5.993], [9.309, 4.874, 11.221], [8.814, 6.677, 1.44], [6.062, 7.589, 3.667], [8.448, 4.287, 3.816], [6.74, 3.406, 5.775]], "N": [[1.024, 0.774, 10.383], [5.097, 7.502, 0.691], [1.244, 2.625, 1.28], [6.567, 8.74, 5.953], [3.176, 10.584, 10.638], [7.166, 3.12, 10.434], [2.396, 4.083, 9.43], [1.911, 4.568, 3.341], [7.254, 9.942, 3.331], [8.916, 1.898, 4.988], [5.67, 7.129, 8.164]], "Si": [[6.123, 11.149, 2.675], [9.299, 1.186, 0.019], [3.354, 4.322, 7.926], [7.68, 8.786, 10.357], [10.708, 1.817, 8.051], [0.515, 3.723, 2.397], [2.327, 2.335, 6.946], [5.575, 2.362, 3.055], [3.042, 10.632, 7.362], [9.128, 6.522, 5.825], [10.421, 7.766, 8.197], [6.186, 10.696, 8.254], [8.859, 4.019, 7.739], [7.336, 6.592, 8.491], [6.1, 4.314, 6.761], [2.882, 2.012, 1.581], [6.089, 6.226, 0.056], [2.11, 8.994, 4.98], [6.039, 0.724, 6.108], [7.12, 8.438, 4.295], [5.375, 0.967, 0.084], [8.321, 1.02, 6.358], [10.655, 10.16, 5.335], [4.095, 9.313, 9.773], [3.519, 4.11, 10.776], [0.262, 11.17, 9.042], [8.016, 9.037, 6.89], [3.436, 0.44, 4.295], [0.634, 1.897, 4.948], [3.583, 8.209, 3.294], [4.969, 1.65, 8.005], [0.622, 8.868, 6.759], [1.045, 8.892, 2.677], [9.813, 1.163, 3.65], [0.201, 4.429, 6.773], [7.727, 2.65, 0.787], [7.871, 1.724, 9.547], [0.843, 11.202, 2.598], [5.684, 9.106, 0.146], [6.187, 4.063, 9.373], [9.415, 3.554, 4.665], [10.089, 8.634, 3.607], [0.223, 1.267, 0.568], [3.35, 7.268, 0.383], [3.436, 4.899, 2.329], [4.251, 6.393, 8.928], [0.733, 4.38, 9.125], [1.339, 8.568, 9.64], [3.331, 10.321, 1.155], [8.809, 10.395, 2.659], [9.082, 6.335, 0.012], [9.562, 10.071, 8.427], [5.202, 8.316, 6.969], [2.741, 0.884, 10.045], [3.07, 3.465, 4.28]]}}, "run_times": ["melt and quenches on learned NEPs in LAMMPS, and an anneal on PET-MAD-S 1.6, 6 runs (117 to 119 atoms): 5,128 to 5,593 s each on 4 vCPUs (AMD EPYC).", "r²SCAN+rVV10 relaxation in VASP, 6 runs (117 to 119 atoms): 443 to 1,067 s each on 16 vCPUs (AMD EPYC, Intel Xeon).", "r²SCAN response to a field in VASP, 4 runs (117 atoms): 902 to 2,456 s each on 16 vCPUs (AMD EPYC, Intel Xeon).", "r²SCAN+rVV10 force constants in VASP, 4 runs (117 atoms): 525 to 699 s each on 16 vCPUs (AMD EPYC).", "r²SCAN+rVV10 elastic constants in VASP, 6 runs (117 to 119 atoms): 635 to 1,097 s each on 16 vCPUs (AMD EPYC, Intel Xeon).", "HSE06 levels in VASP, 4 runs (117 atoms): 107 to 167 s each on 16 vCPUs (AMD EPYC, Intel Xeon).", "r²SCAN optical spectrum in VASP, 4 runs (117 atoms): 333 to 592 s each on 16 vCPUs (AMD EPYC, Intel Xeon)."]}